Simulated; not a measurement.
{"formula": "CaLa2SnO", "space_group": "P4/mmm", "property": "Bader charges", "method": {"name": "r²SCAN+rVV10, with Bader's analysis of the density", "program": "our DFT code", "known_error": "In our tests on over 100 crystals, our DFT code's and VASP's mean charges of an element differed by 0.01 e in the median, and by about 0.3 e at most, in perchlorates, where our DFT code's match a calculation with all the electrons."}, "notes": ["A Bader charge is not an oxidation state: in a salt it's usually smaller, and in an alloy it also counts how the atoms share the space.", "Our own script averages the atoms' charges, and gives any maximum of the density on a bond between two like atoms of a non-metal or metalloid to those atoms.", "Electrons between the atoms, as in an electride, count as an atom's unless the density has a maximum there.", "The values leave out spin–orbit coupling."], "caution": "The crystal's structure or ground state is in some doubt; see the notes after the results.", "values": {"mean_charges_e": {"Ca": 1.27, "La": 1.19, "Sn": -2.14, "O": -1.5}, "mean_basin_volumes_Å3": {"Ca": 14.7, "La": 25.0, "Sn": 45.2, "O": 13.4}}, "structure": {"cell": {"a": 5.074, "c": 4.787}, "sites": [["Ca", "1a", 0, 0, 0], ["La", "2e", 0, 0.5, 0.5], ["Sn", "1c", 0.5, 0.5, 0], ["O", "1b", 0, 0, 0.5]], "relaxed_in": "r²SCAN+rVV10", "starting_structure": "a calculated one from the Alexandria database"}, "ground_state": {"method": "r²SCAN+rVV10", "program": "our DFT code", "energy_above_hull_meV_per_atom": 66, "magnetic_order": "ferromagnetic", "kind_of_order_is_decided_in_this_method": false}, "notes_on_the_results": {"notes": ["The remaining notes are on the crystal's structure and ground state.", "DFT often gives a metal weak moments that the real one lacks, so this one's may not be real."]}, "run_times": {"this_property": ["Our DFT code, r²SCAN+rVV10 single point with Bader charges (5 atoms, 686 k-points, spin-polarised): 59 s on 4 vCPUs (AMD EPYC)."]}}